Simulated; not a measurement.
{"formula": "MgTeO4", "space_group": "P2_1/c", "property": "band gap under pressure", "method": {"name": "r²SCAN, from cells of slightly less and more volume with the shape and atoms relaxed, at 0 K", "program": "dft", "known_error": "In our tests of r²SCAN on nine mostly stiff crystals without moments, the gap's dE/d ln V was on average 1.0 eV from the measured one and its dE/dP 7 meV per GPa, though a soft crystal's error per GPa can be many times that."}, "notes": ["The slopes leave out spin–orbit coupling, which can change them.", "The remaining notes are on the crystal's structure and ground state.", "The gap in r²SCAN is typically 20 to 30% too narrow, by our tests."], "values": {"gap_slope_with_pressure_meV_per_GPa": 42.5, "gap_slope_with_log_volume_eV": -6.17, "least_direct_gap_slope_with_log_volume_eV": -6.17, "hydrostatic_bulk_modulus_GPa": 145}, "structure": {"cell": {"a": 5.581, "b": 4.675, "c": 5.561, "beta": 112.76}, "sites": [["Mg", "2a", 0, 0, 0], ["Te", "2d", 0.5, 0, 0.5], ["O", "4e", 0.1787, 0.1785, 0.3665], ["O", "4e", 0.3539, 0.7196, 0.6717]], "relaxed_in": "r²SCAN", "starting_structure": "a calculated one from the Alexandria database"}, "ground_state": {"method": "r²SCAN", "program": "dft", "energy_above_hull_meV_per_atom": 0, "band_gap_eV": 2.18, "band_gap_with_spin_orbit_eV": 2.19, "magnetic_order": "none"}, "notes_on_the_results": {"notes": ["With 2% less and more volume (steps of 0.02 in ln V), and the shape and atoms relaxed, the pressure changes by +3.04 and −2.77 GPa, which is a bulk modulus of 145 GPa. Each 1% of volume changes a by 0.38%, b by 0.42% and c by 0.23%, and the angles too.", "The r²SCAN gap changes by +128 meV when squeezed and by −119 meV when stretched, so dE/d ln V is −6.17 eV and dE/dP is 42.5 meV per GPa.", "The gap stays direct, so the least direct gap has nearly the same slope."]}, "run_times": {"this_property": ["r²SCAN relaxation in a fixed cell, 7 runs (12 atoms, 256 k-points): from 6 s (1 step) to 15 s (4 steps) on 16 vCPUs (AMD EPYC), summing to 77 s.", "r²SCAN single point with band energies, 3 runs (12 atoms, 64 k-points): from 12 s (bands at 84 k-points) to 12 s (bands at 73 k-points) on 4 vCPUs (AMD EPYC), summing to 36 s.", "Together these used 23 vCPU-minutes."]}}